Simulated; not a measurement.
{"formula": "Co2VGe", "space_group": "P6_3/mmc", "property": "magnetic ground state among collinear orders", "method": {"name": "r²SCAN", "program": "dft", "known_error": "On metals of V to Ni other than oxides and halides in our tests, it told rightly whether a magnet has a net moment or is an antiferromagnet in 82 of 96, made strong magnets' net moments 14% too large on average, and gave moments to 13 of 22 that have no magnetic order. Its competing phases and elements may have used any of our builds. Put on one zero, their energies agreed within 0.13 meV per atom in nine of ten, but about one magnetic run in fifty ended in another state."}, "notes": ["The moments are spins alone, and a site's is that within a sphere whose radius is about 0.4 of its atom's shortest bond.", "r²SCAN puts the magnetic metals Cr, Fe and Co too low in energy beside many of their compounds, so one that has been made can seem unstable, most of all where that element is among its competing phases.", "Plain r²SCAN's moments in the antiferromagnetic metals that we tested were about right where the measured ones are large, but 1 to 2 μB too high where those are about 2 μB or less. Plain r²SCAN also gives moments, small or large, to many metals that have no magnetic order."], "caution": "Some of these results are doubtful; see the notes after them.", "values": {"magnetic_order": "antiferromagnetic", "kind_of_order_is_decided_in_this_method": true, "net_moment_μB_per_formula_unit": 0.0, "site_moments_μB": {"Co": [0.87, -0.87], "V": [0.25, -0.25]}, "list_of_orders": [{"order": "the ground state's order (spins opposed in 2/3 of the Co–V pairs at 2.53 Å and all at 2.56 Å)", "energy_meV_per_magnetic_atom": -15.9}, {"order": "spins opposed in all of the Co–V pairs at 2.53 Å and none at 2.56 Å (0.7 μB on Co and 0.5 μB on V)", "energy_meV_per_magnetic_atom": -9.7}, {"order": "spins opposed in 2/3 of the Co–V pairs at 2.53 Å and none at 2.56 Å (0.7 μB on Co)", "energy_meV_per_magnetic_atom": -8.4}, {"order": "Co opposed to V (spins opposed in all of the Co–V pairs at 2.53 Å and all at 2.56 Å) (0.4 μB on Co and 0.4 μB on V)", "energy_meV_per_magnetic_atom": 0}]}, "structure": {"cell": {"a": 3.872, "c": 7.51}, "sites": [["Co", "4f", "1/3", "2/3", 0.5927], ["V", "2c", "1/3", "2/3", 0.25], ["Ge", "2a", 0, 0, 0]], "relaxed_in": "r²SCAN", "starting_structure": "a calculated one from the Open Quantum Materials Database"}, "ground_state": {"method": "r²SCAN", "program": "dft", "energy_above_hull_meV_per_atom": 163}, "notes_on_the_results": {"notes": ["By their coarse meshes of k-points, the list's energies can be several meV off.", "Another structure of this formula, one from the Materials Project in space group Fm-3m, lies 125 meV per atom below the crystal.", "Spins are parallel out to 2.36 Å, and opposed in 1/3 of the Co–Co pairs at 2.63 Å. The spins form (100) layers 1.1 to 2.2 Å apart, two up and two down.", "This is the lowest state found from 19 collinear starts. The list's distances and energies, per Co, are from rougher runs with fewer k-points, on the structure relaxed from parallel spins. With the two compared states relaxed and with the full k-points, this state lies 19.8 meV per Co below the state that parallel spins led to. Some spins of a parallel start turned over by themselves, so there is no relaxed parallel state to compare with. The list leaves out the state without moments, which lies at +3.4.", "In its magnetic order, a distortion strains the crystal by up to 0.3% and shifts atoms by up to 0.03 Å, which is averaged out in the structure that is given."]}}